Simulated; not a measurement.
{"formula": "AuS", "space_group": "C2/m", "property": "band gap", "method": {"name": "HSE06, without phonons or spin–orbit coupling, but for the values that name the coupling", "program": "dft"}, "notes": ["HSE06's band edges were sought on its k-mesh, at points where the ground state's bands lie at or near their edges, and where its own levels pointed to a narrower gap. So a place that symmetry doesn't fix is usually taken from those bands, and is only rough.", "The change that spin–orbit coupling makes to the gap is from HSE06 made self-consistent with it.", "Coordinates of k are in the reciprocal axes of the conventional cell."], "values": {"band_gap_eV": 0.97, "gap_type": "indirect", "valence_top_at": "zone-boundary point k = (1, 0, −0.5)", "conduction_bottom_at": "near k = (0.98, 0.29, 0.01)", "least_direct_gap_eV": 1.9, "least_direct_gap_at": "near k = (0.9, 0.27, 0.08)", "band_gap_with_spin_orbit_eV": 0.99, "least_direct_gap_with_spin_orbit_eV": 1.92}, "structure": {"cell": {"a": 8.185, "b": 3.503, "c": 6.198, "beta": 103.96}, "sites": [["Au", "2a", 0, 0, 0], ["Au", "2d", 0, 0.5, 0.5], ["S", "4i", 0.1454, 0, 0.7253]], "relaxed_in": "r²SCAN+rVV10", "starting_structure": "a calculated one from the Open Quantum Materials Database"}, "ground_state": {"method": "r²SCAN+rVV10", "program": "dft", "energy_above_hull_meV_per_atom": 0, "band_gap_eV": 0.55, "band_gap_with_spin_orbit_eV": 0.55, "magnetic_order": "none"}, "notes_on_the_results": {"on_the_method": {"known_error": "In our tests on 27 semiconductors to which it gave under 1 eV, HSE06 missed the measured gap by 0.2 eV on average."}}, "run_times": {"this_property": ["HSE06 single point with band energies, 2 runs (4 atoms): 12 s (50 k-points, bands at 3 k-points) and 32 s (192 k-points, bands at 7 k-points) on 16 vCPUs.", "HSE06+SOC single point with band energies (4 atoms, 50 k-points, bands at 3 k-points): 59 s on 16 vCPUs (AMD EPYC).", "Together these used 27 vCPU-minutes."]}}